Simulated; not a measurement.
{"formula": "Ba6Sb3P", "space_group": "P2_1/c", "property": "band gap under pressure", "method": {"name": "r²SCAN+rVV10, from cells of slightly less and more volume with the shape and atoms relaxed, at 0 K", "program": "dft", "known_error": "In our tests of r²SCAN on nine mostly stiff crystals without moments, the gap's dE/d ln V was on average 1.0 eV from the measured one and its dE/dP 7 meV per GPa, though a soft crystal's error per GPa can be many times that."}, "notes": ["The slopes leave out spin–orbit coupling, which can change them.", "The remaining notes are on the crystal's structure and ground state.", "Without spin–orbit coupling, a narrow gap in r²SCAN+rVV10 of a compound of Sb, Te, Hg or Tl can be too wide as well as too narrow."], "caution": "Some of these results are doubtful; see the notes after them.", "values": {"gap_slope_with_pressure_meV_per_GPa": null, "gap_slope_with_log_volume_eV": null, "least_direct_gap_slope_with_log_volume_eV": 0.09, "hydrostatic_bulk_modulus_GPa": 25.0}, "structure": {"cell": {"a": 8.389, "b": 9.039, "c": 14.513, "beta": 125.22}, "sites": [["Ba", "4e", 0.1278, 0.1798, 0.433], ["Ba", "4e", 0.2537, 0.6968, 0.4284], ["Ba", "4e", 0.4038, 0.0724, 0.2597], ["Sb", "2a", 0, 0, 0], ["Sb", "4e", 0.2211, 0.0806, 0.7491], ["P", "2d", 0.5, 0, 0.5]], "relaxed_in": "r²SCAN+rVV10", "starting_structure": "a calculated one from the Alexandria database"}, "ground_state": {"method": "r²SCAN+rVV10", "program": "dft", "energy_above_hull_meV_per_atom": 57, "band_gap_eV": 1.11, "band_gap_with_spin_orbit_eV": 1.04, "magnetic_order": "none"}, "notes_on_the_results": {"notes": ["With 2% less and more volume (steps of 0.02 in ln V), and the shape and atoms relaxed, the pressure changes by +0.51 and −0.49 GPa, which is a bulk modulus of 25.0 GPa. Each 1% of volume changes a by 0.31%, b by 0.12% and c by 0.52%, and the angles too.", "The r²SCAN+rVV10 gap changes by −4 meV when squeezed and by −5 meV when stretched. Those make no single slope, as the top of the valence bands moves to another k-point when stretched. The squeezed side alone gives a dE/d ln V of 0.22 eV and the stretched side −0.26, and neither counts as a result.", "The least direct gap changes by −4 meV when squeezed and by −1 meV when stretched, so its dE/d ln V is 0.09 eV and its dE/dP is −3.8 meV per GPa. The two sides differ, so that slope is rough.", "A slope of under 1 eV in the volume is within the method's error, so even its sign is unsure."]}, "run_times": {"this_property": ["r²SCAN+rVV10 relaxation in a fixed cell, 9 runs (20 atoms, 54 k-points): from 18 s (1 step) to 54 s (5 steps) on 16 vCPUs, summing to 5.6 min.", "r²SCAN+rVV10 single point with band energies, 3 runs (20 atoms, 12 k-points): from 15 s (bands at 21 k-points) to 23 s (bands at 34 k-points) on 16 vCPUs, summing to 57 s.", "Together these used 1.7 vCPU-hours."]}}